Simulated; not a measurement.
{"formula": "SrAu3Sn2", "space_group": "C2/m", "property": "Mössbauer parameters", "of": {"nucleus": "197Au"}, "method": {"name": "r²SCAN", "program": "dft", "known_error": "Those of linear gold(I) were 11 to 38% too small, and those of square-planar gold(III) up to 1.9 mm/s off, most of all where the measured one is near zero."}, "notes": ["Spin–orbit coupling is left out, which can move the gradients at and beside Au and Sn. In our tests it moved some heavy elements' by next to nothing, and Bi's in Bi₂Se₃ by over half.", "Where the asymmetry is near 1, the signs and Vzz's axis say little.", "The line was fitted to shifts from −1.47 to +2.45 mm/s, so one outside that range may be further off."], "caution": "The crystal's structure or ground state is in some doubt; see the notes after the results.", "structure": {"cell": {"a": 17.139, "b": 4.844, "c": 6.869, "beta": 103}, "sites": [["Sr", "4i", 0.1195, 0, 0.1648], ["Au", "4i", 0.0658, 0, 0.6747], ["Au", "4i", 0.3025, 0, 0.0715], ["Au", "4i", 0.3627, 0, 0.4932], ["Sn", "4i", 0.2297, 0, 0.6774], ["Sn", "4i", 0.4856, 0, 0.2239]], "relaxed_in": "r²SCAN", "starting_structure": "a calculated one from the Alexandria database"}, "values": {"sites": {"Au1": {"isomer_shift_mm_per_s": null, "quadrupole_splitting_mm_per_s": 1.89, "Vzz_1e21_V_per_m2": 17.8, "asymmetry": 0.02, "Vzz_axis": "at 85° to its shortest bond (to Sn)"}, "Au2": {"isomer_shift_mm_per_s": null, "quadrupole_splitting_mm_per_s": -1.72, "Vzz_1e21_V_per_m2": -15.3, "asymmetry": 0.61, "Vzz_axis": "along its bonds to Au and Sn"}, "Au3": {"isomer_shift_mm_per_s": null, "quadrupole_splitting_mm_per_s": -0.75, "Vzz_1e21_V_per_m2": -6.39, "asymmetry": 0.81, "Vzz_axis": "at 14° to its shortest bond (to Au)"}}}, "ground_state": {"method": "r²SCAN", "program": "dft", "energy_above_hull_meV_per_atom": 36, "magnetic_order": "none"}, "notes_on_the_results": {"notes": ["The parameters are for atoms at rest. Velocities are for the γ ray of 77.3 keV. The splitting has the sign of eQVzz, for the ground level's tabulated quadrupole moment Q of +547 mb (Stone, IAEA, INDC(NDS)-0833, 2021). A site's number counts its element's sites in the structure's order.", "At Au1 the isomer shift comes out as +2.96 mm/s.", "At Au2 the isomer shift comes out as +2.81 mm/s.", "At Au3 the isomer shift comes out as +2.51 mm/s.", "By Löwdin's projections in the DFT code, Au1's d orbitals hold 9.68 electrons, and dxy + dx²−y² − (dxz + dyz)/2 − dz² is −0.06, with z along the axis of Vzz; Au2's d orbitals hold 9.71 electrons, and dxy + dx²−y² − (dxz + dyz)/2 − dz² is +0.05, with z along the axis of Vzz; Au3's d orbitals hold 9.65 electrons, and dxy + dx²−y² − (dxz + dyz)/2 − dz² is 0.00, with z along the axis of Vzz. These counts move charge from anions to cations, so they compare only between sites with like neighbours, and to about 0.03 electron. A positive imbalance makes Vzz more positive, but uneven p orbitals, which aren't counted, often outweigh it.", "The isomer shift is against a source in Pt, from the density at the nucleus by a straight line that is fitted to the measured shifts of 12 sites. It misses those by nearly a fifth of their range, so the shift isn't given as a value.", "The remaining notes are on the crystal's structure and ground state.", "The crystal lies 36 meV per atom above another structure of this formula, one built by analogy with a form of BaAu₃Sn₂, in space group C2/m too but with its atoms arranged differently."]}, "run_times": {"this_property": ["r²SCAN single point with electric field gradients (12 atoms, 768 k-points): 65 s on 16 vCPUs (Intel Xeon).", "r²SCAN single point with electric field gradients on a coarser k-mesh as a check (12 atoms, 336 k-points): 57 s on 4 vCPUs (Intel Xeon).", "r²SCAN single point (12 atoms, 336 k-points): 25 s on 16 vCPUs (AMD EPYC).", "Together these used 28 vCPU-minutes."]}}